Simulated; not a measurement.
{"formula": "CaZnSi2O6", "space_group": "C2/c", "property": "band gap", "method": {"name": "HSE06, without phonons or spin–orbit coupling, but for the values that name the coupling", "program": "dft"}, "notes": ["Coordinates of k are in the reciprocal axes of the conventional cell.", "The remaining notes are on the crystal's structure and ground state.", "A crystal with this formula and space group has been made, but this one began from another, predicted structure, and needn't have the same arrangement of atoms."], "structure": {"cell": {"a": 9.942, "b": 9.827, "c": 5.454, "beta": 110.84}, "sites": [["Ca", "4e", 0, 0.1089, 0.25], ["Zn", "4e", 0, 0.7638, 0.25], ["Si", "8f", 0.1952, 0.42, 0.1963], ["O", "8f", 0.1131, 0.2773, 0.1032], ["O", "8f", 0.1299, 0.0896, 0.6872], ["O", "8f", 0.1497, 0.4797, 0.4382]], "relaxed_in": "r²SCAN", "starting_structure": "a calculated one from the Alexandria database"}, "values": {"band_gap_eV": 6.04, "gap_type": "indirect", "valence_top_at": "zone-boundary point k = (0, 1, 0)", "conduction_bottom_at": "Γ", "least_direct_gap_eV": 6.18, "least_direct_gap_at": "Γ", "band_gap_with_spin_orbit_eV": 6.04}, "ground_state": {"method": "r²SCAN", "program": "dft", "energy_above_hull_meV_per_atom": 33, "band_gap_eV": 4.8, "magnetic_order": "none"}, "notes_on_the_results": {"notes": ["Spin–orbit coupling doesn't change the gap in r²SCAN on this structure, and so is taken not to change HSE06's.", "The remaining notes are on the crystal's structure and ground state.", "Another structure of this formula, a measured one (COD 2014614) in space group C2/c too but with its atoms arranged differently, lies 24 meV per atom below the crystal."], "on_the_method": {"known_error": "In our tests on 19 crystals other than halides to which it gave over 6 eV, HSE06 missed the measured gap, mostly an edge of absorption, by 0.65 eV on average, and was usually too narrow."}}, "run_times": {"this_property": ["HSE06 single point with band energies (20 atoms, 24 k-points, bands at 4 k-points): 18 s on 16 vCPUs (AMD EPYC).", "r²SCAN+SOC single point with band energies (20 atoms, 40 k-points, with a search for the band edges over many further k-points): 16 s on 16 vCPUs (Intel Xeon).", "Together these used 9.1 vCPU-minutes.", "Of these, the runs added for a study of the band edges with spin–orbit coupling (methods run: r²SCAN+SOC) used 4.3 vCPU-minutes.", "A calculation may also rest on runs that weren't added for it."]}}